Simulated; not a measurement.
{"formula": "SrSnOTe", "space_group": "Pnma", "property": "phonon spectrum", "method": {"name": "harmonic phonons by finite displacements in r²SCAN+rVV10", "program": "The DFT code for the forces and phonopy 4.13 for the dynamical matrices, with our own scripts for the force constants, their interpolation and the sums", "known_error": "In our tests of r²SCAN on insulators without moments, the highest optical frequency at Γ, without any longitudinal shift, was typically 1.3% from the measured one (91 crystals) and the entropy at 298 K 1.2% (62), with nine in ten within about 6 and 4%, but one soft polar mode was 30% too low. Those tests had phonopy's usual interpolation, and not this one, which hasn't been tested against measurement. It's least sure for the softest sound waves, which it can make too stiff or too soft, and so for the displacements, above all in layers, chains or molecules."}, "notes": ["The force constants are from frozen waves at 8 distinct wavevectors, on a superlattice that is at least 8 Å across.", "The LO–TO splitting is from Born charges and ε∞ found by perturbation theory with r²SCAN.", "The sums over the modes are given whether or not the crystal survives to each temperature, and leave out anharmonicity and thermal expansion.", "An instability between the calculated wavevectors could be missed, as could a weak one to a uniform strain.", "The Debye temperature is that of a Debye spectrum with the same mean frequency, and can lie far from the usual one, which rests on the sound waves.", "Wavevectors q are in the reciprocal axes of the conventional cell.", "The values leave out spin–orbit coupling.", "The remaining notes are on the crystal's structure and ground state.", "The gap in r²SCAN+rVV10 is typically 20 to 30% too narrow, by our tests."], "caution": "Some of these results are doubtful; see the notes after them.", "values": {"has_imaginary_modes": null, "highest_frequency_cm-1": 574, "optical_frequencies_at_gamma_cm-1": [38, 50, 51, 62, 65, 65, 66, 66, 67, 76, 77, 83, 88, 88, 88, 98, 100, 102, 107, 107, 108, 111, 111, 119, 120, 120, 134, 138, 152, 159, 160, 167, 171, 287, 287, 300, 305, 305, 307, 324, 340, 517, 535, 555, 574], "frequencies_at_zone_boundary_cm-1": {"q = (0, 1/2, 1/2)": [9, 9, 56, 56, 59, 59, 69, 69, 72, 72, 80, 80, 84, 84, 94, 94, 97, 97, 102, 102, 110, 110, 110, 110, 116, 116, 117, 117, 132, 132, 146, 146, 168, 168, 170, 170, 291, 291, 295, 295, 333, 333, 339, 339, 527, 527, 534, 534], "q = (0, 1/2, 0)": [10, 10, 56, 56, 56, 56, 69, 69, 74, 74, 84, 84, 87, 87, 88, 88, 101, 101, 102, 102, 103, 103, 109, 109, 117, 117, 120, 120, 129, 129, 148, 148, 168, 168, 169, 169, 293, 293, 294, 294, 337, 337, 337, 337, 527, 527, 533, 533], "q = (0, 0, 1/2)": [29, 29, 32, 32, 47, 47, 54, 54, 66, 66, 66, 66, 78, 78, 84, 84, 94, 94, 94, 94, 105, 105, 110, 110, 111, 111, 120, 120, 126, 126, 148, 148, 162, 162, 177, 177, 287, 287, 302, 302, 306, 306, 337, 337, 544, 544, 573, 573], "q = (1/2, 0, 1/2)": [30, 30, 40, 40, 45, 45, 56, 56, 57, 57, 81, 81, 81, 81, 83, 83, 94, 94, 102, 102, 105, 105, 109, 109, 114, 114, 118, 118, 130, 130, 148, 148, 166, 166, 172, 172, 287, 287, 306, 306, 306, 306, 342, 342, 530, 530, 563, 563], "q = (1/2, 0, 0)": [37, 37, 43, 43, 45, 45, 53, 53, 61, 61, 65, 65, 78, 78, 91, 91, 93, 93, 103, 103, 108, 108, 109, 109, 113, 113, 118, 118, 137, 137, 144, 144, 165, 165, 170, 170, 287, 287, 304, 304, 306, 306, 347, 347, 523, 523, 565, 565], "q = (1/2, 1/2, 1/2)": [45, 45, 45, 45, 58, 58, 58, 58, 77, 77, 77, 77, 91, 91, 91, 91, 99, 99, 99, 99, 109, 109, 109, 109, 119, 119, 119, 119, 139, 139, 139, 139, 170, 170, 170, 170, 292, 292, 292, 292, 336, 336, 336, 336, 531, 531, 531, 531], "q = (1/2, 1/2, 0)": [45, 45, 45, 45, 58, 58, 58, 58, 75, 75, 75, 75, 92, 92, 92, 92, 98, 98, 98, 98, 112, 112, 112, 112, 118, 118, 118, 118, 138, 138, 138, 138, 170, 170, 170, 170, 292, 292, 292, 292, 337, 337, 337, 337, 530, 530, 530, 530]}, "dispersion_cm-1": {"(ζ, 0, 0)": {"ζ = 0": [0, 0, 0, 38, 51, 59, 62, 65, 66, 66, 67, 76, 77, 77, 83, 88, 88, 89, 98, 100, 102, 107, 107, 108, 111, 119, 120, 120, 134, 138, 139, 152, 159, 160, 167, 178, 287, 287, 300, 305, 305, 307, 340, 355, 517, 538, 555, 574], "ζ = 1/4*": [21, 22, 23, 41, 54, 56, 57, 58, 64, 65, 66, 67, 77, 80, 82, 89, 90, 95, 101, 103, 104, 107, 108, 108, 111, 118, 118, 119, 136, 138, 140, 148, 162, 163, 169, 175, 287, 287, 301, 305, 305, 307, 342, 352, 518, 532, 558, 571], "ζ = 1/2": [37, 37, 43, 43, 45, 45, 53, 53, 61, 61, 65, 65, 78, 78, 91, 91, 93, 93, 103, 103, 108, 108, 109, 109, 113, 113, 118, 118, 137, 137, 144, 144, 165, 165, 170, 170, 287, 287, 304, 304, 306, 306, 347, 347, 523, 523, 565, 565]}, "(0, ζ, 0)": {"ζ = 0": [0, 0, 0, 38, 50, 51, 62, 65, 65, 66, 66, 67, 76, 77, 83, 88, 89, 96, 98, 102, 107, 107, 108, 111, 111, 119, 120, 120, 134, 134, 138, 152, 159, 160, 167, 171, 287, 300, 305, 305, 307, 323, 324, 340, 517, 535, 555, 574], "ζ = 1/4*": [40, 42, 45, 50, 50, 52, 59, 61, 70, 72, 75, 77, 77, 79, 89, 92, 95, 103, 104, 105, 108, 109, 110, 113, 114, 119, 120, 120, 131, 140, 142, 147, 160, 160, 160, 162, 291, 295, 297, 301, 323, 331, 334, 338, 520, 522, 545, 555], "ζ = 1/2": [10, 10, 56, 56, 56, 56, 69, 69, 74, 74, 84, 84, 87, 87, 88, 88, 101, 101, 102, 102, 103, 103, 109, 109, 117, 117, 120, 120, 129, 129, 148, 148, 168, 168, 169, 169, 293, 293, 294, 294, 337, 337, 337, 337, 527, 527, 533, 533]}, "(0, 0, ζ)": {"ζ = 0": [0, 0, 0, 38, 50, 51, 62, 65, 65, 66, 66, 68, 76, 77, 83, 88, 88, 89, 98, 100, 102, 107, 108, 109, 111, 111, 119, 120, 120, 134, 141, 152, 159, 167, 171, 181, 287, 287, 300, 305, 305, 307, 324, 348, 535, 555, 568, 574], "ζ = 1/4*": [16, 17, 25, 36, 45, 49, 59, 62, 64, 66, 66, 70, 75, 80, 81, 87, 89, 92, 98, 98, 100, 108, 109, 110, 111, 111, 119, 120, 122, 131, 144, 151, 160, 165, 173, 179, 287, 287, 300, 304, 305, 307, 328, 344, 538, 551, 570, 574], "ζ = 1/2": [29, 29, 32, 32, 47, 47, 54, 54, 66, 66, 66, 66, 78, 78, 84, 84, 94, 94, 94, 94, 105, 105, 110, 110, 111, 111, 120, 120, 126, 126, 148, 148, 162, 162, 177, 177, 287, 287, 302, 302, 306, 306, 337, 337, 544, 544, 573, 573]}}, "density_of_states": {"bin_width_cm-1": 40, "percent_of_modes": [4, 22, 30, 12, 7, 0, 0, 10, 7, 0, 0, 0, 0, 7, 1]}, "mean_frequency_cm-1": 171, "mean_frequency_by_element_cm-1": {"Sr": 123, "Sn": 108, "O": 366, "Te": 86}, "debye_temperature_of_the_mean_frequency_K": 327, "widest_gap_cm-1": 162, "branch_groups": [{"branches": 36, "range_cm-1": [0, 181], "kinetic_energy_percent": {"Te": 33, "Sr": 32, "Sn": 32}}, {"branches": 8, "range_cm-1": [287, 355], "kinetic_energy_percent": {"O": 94}}, {"branches": 4, "range_cm-1": [517, 574], "kinetic_energy_percent": {"O": 91}}], "zero_point_energy_meV_per_atom": 31.7, "vibrational_free_energy_meV_per_atom": {"50 K": 31, "100 K": 25, "200 K": 1, "298 K": -33, "600 K": -181, "1000 K": -435}, "vibrational_entropy_J_per_K_mol_atoms": {"50 K": 6.4, "100 K": 15.8, "200 K": 29.1, "298 K": 37.9, "600 K": 54.6, "1000 K": 67.1}, "isochoric_heat_capacity_J_per_K_mol_atoms": {"50 K": 10.3, "100 K": 16.7, "200 K": 21.3, "298 K": 23.0, "600 K": 24.4, "1000 K": 24.7}, "isochoric_specific_heat_at_298_K_J_per_g_K": 0.263, "mean_on_site_force_constant_N_per_m": {"Sr": 91, "Sn": 131, "O": 142, "Te": 64}, "rms_displacement_along_one_axis_at_298_K_Å": null, "rms_displacement_along_one_axis_at_0_K_Å": null, "rms_displacement_by_axis_at_298_K_Å": null}, "structure": {"cell": {"a": 8.511, "b": 4.299, "c": 11.291}, "sites": [["Sr", "4c", 0.1631, 0.25, 0.0574], ["Sn", "4c", 0.0646, 0.25, 0.7301], ["O", "4c", 0.4727, 0.25, 0.6046], ["Te", "4c", 0.1603, 0.25, 0.3573]], "relaxed_in": "r²SCAN+rVV10", "starting_structure": "a calculated one from the Open Quantum Materials Database"}, "ground_state": {"method": "r²SCAN+rVV10", "program": "dft", "energy_above_hull_meV_per_atom": 57, "magnetic_order": "none"}, "notes_on_the_results": {"notes": ["For the interpolation, each force constant, apart from the dipoles' part, which is summed by Ewald's method, is shared among its pair's periodic images, with weights that fall as the seventh power of their distance, and the shares are then adjusted to meet Born and Huang's conditions of rotational invariance and zero stress. That leaves the modes at the superlattice's own wavevectors as they were calculated.", "The optical frequencies at Γ are without the shift of the longitudinal modes, which takes none above the highest.", "The zone's boundary is listed only where a wave doubles the cell. The softest mode there has 83% of its kinetic energy on Te and 11% on Sn. Te moves furthest.", "A mode at Γ or on the zone's boundary is too soft, beside the calculation's noise, to be sure of its frequency or that it's real, so the displacements are unsettled and may be far off, and the sums at 50 to 200 K are less sure than the rest.", "The dispersion's lines are in the reciprocal axes of the conventional cell, and run from Γ up to the wave that doubles the primitive cell. A point with * is interpolated, which is least sure for the lowest branches, and can make a real mode imaginary, or an imaginary one real. At ζ = 0 the longitudinal modes have their shift for that direction. On a superlattice under 10 Å across, a low mode with * can be off by half or more, as one was in our test of HfVGe.", "The remaining notes are on the crystal's structure and ground state.", "The crystal's relaxation moved far from the starting structure."]}, "run_times": {"this_property": ["r²SCAN+rVV10 single point (16 atoms, 64 k-points): 28 s on 4 vCPUs (Intel Xeon).", "r²SCAN+rVV10 single point, 64 runs: from 10 s (16 atoms, 64 k-points) to 43 s (32 atoms, 32 k-points) on 16 vCPUs (AMD EPYC), summing to 30 min.", "r²SCAN DFPT permittivity and Born charges with their ground state (16 atoms, 60 k-points, 240-point k-mesh for the density and further k-points of its own for the field's response): 2.4 min on 16 vCPUs (AMD EPYC).", "phonopy, phonon spectrum and thermal properties from given force constants (16 atoms): 3 s on 4 vCPUs (AMD EPYC).", "phonopy, phonon spectrum and thermal properties from given force constants (16 atoms): 18 s on 1 vCPU (Intel Xeon).", "phonopy, phonon density of states from given force constants (16 atoms): 3 s on 1 vCPU (Intel Xeon).", "phonopy, phonon dispersion from given force constants (16 atoms): 1 s on 1 vCPU (Intel Xeon).", "Together these used 8.6 vCPU-hours."]}}